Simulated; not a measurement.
{"formula": "HfZn2", "space_group": "Fd-3m", "property": "relaxed structure and ground state", "method": {"name": "PBE", "program": "dft", "in_general": "The crystal is relaxed with density functional theory in a plane-wave PAW code, using PBE, a GGA functional, with spin. DFT starts from a learned potential's guess (PET-MAD or PET-OMat) where that lies near the starting structure, and from the starting structure too where the guess goes far. A few collinear magnetic orders are tried wherever a moment survives, and the relaxation keeps the starting symmetry unless such an order lowers it. All this is at 0 K, for perfectly ordered crystals, without zero-point energy, spin–orbit coupling, a Hubbard U or long-range dispersion forces."}, "structure": {"origin_choice": 2, "cell": {"a": 7.349}, "sites": [["Hf", "8a", 0.125, 0.125, 0.125], ["Zn", "16d", 0.5, 0.5, 0.5]], "relaxed_in": "PBE", "starting_structure": "a measured one from the Crystallography Open Database", "before_relaxation": {"space_group": "Fd-3m", "origin_choice": 2, "cell": {"a": 7.32}, "sites": [["Hf", "8a", 0.125, 0.125, 0.125], ["Zn", "16d", 0.5, 0.5, 0.5]]}}, "values": {"volume_Å3_per_atom": 16.54, "density_g_per_cm3": 10.35, "formation_energy_eV_per_atom": -0.216, "band_gap_eV": 0.0, "magnetic_order": "ferromagnetic", "net_spin_moment_μB_per_formula_unit": 0.76, "largest_atomic_spin_moment_μB": 0.43}, "measured": ["Measured at an unlisted temperature: a = 7.320 Å (Zeitschrift für Naturforschung B 36, 1547, 1981; COD 7221109). The relaxed volume is 1.2% larger."], "notes_on_the_results": {"notes": ["Relaxed HfZn₂: space group Fd-3m, 6 atoms in the primitive cell, 16.54 Å³ per atom, 10.35 g/cm³", "Neighbours: Hf has 12 Zn at 3.05 Å and 4 Hf at 3.18 Å. Zn has 6 Zn at 2.60 Å and 6 Hf at 3.05 Å [icosahedron].", "Formation energy: −0.216 eV per atom, from hcp Hf (space group P6_3/mmc) and hcp Zn (space group P6_3/mmc).", "Magnetism: ferromagnetic, with a net moment of 0.76 μB per formula unit (μ₀M = 0.178 T). The moments within atomic spheres, whose radii are about 0.4 of each atom's shortest bond and so grow with it, are Hf 0.43 μB.", "This is the lowest state found from seven collinear starts. On the structure relaxed from parallel spins, rougher runs with fewer k-points give the states these energies in meV per Hf, by the share of Hf–Hf pairs that are opposed: parallel, 0; 1/4 at 3.18 Å and 3/4 at 6.09 Å (0.3 μB on Hf), +14.7; 1/4 at 3.18 Å and 7/12 at 6.09 Å (0.3 μB on Hf), +15.3; half at 3.18 Å and half at 6.09 Å (0.2 μB on Hf), +26. With each relaxed and with the full k-points, the best other state of short period lies 12.5 meV per Hf higher. An order that turns over less often, as with two layers up and two down, or unevenly, as with one spin in four, lies closer to parallel spins, at +10.0 meV per Hf with the full k-points, but isn't counted as the best other state. The list leaves out the state without moments, which lies at +30.", "Band gap (PBE): none, so it is a metal. The density of states at the Fermi level, averaged over about 0.1 eV, is 0.77 per eV per atom. Its spin polarisation is 38%, in favour of the minority spin."]}, "run_times": {"this_calculation": ["PBE single point, 11 runs: from 3 s (6 atoms, 7×7×7 k-mesh, light settings) to 98 s (12 atoms, 216 k-points, spin-polarised, light settings) on 4 vCPUs (Intel Xeon), summing to 6.3 min.", "PBE single point, 3 runs (spin-polarised): from 15 s (24 atoms, 108 k-points, light settings) to 56 s (24 atoms, 256 k-points) on 16 vCPUs (AMD EPYC), summing to 2.0 min.", "PBE relaxation (6 atoms, 432 k-points, spin-polarised, 5 steps): 36 s on 4 vCPUs (Intel Xeon).", "PBE relaxation, 2 runs (spin-polarised): 23 s (12 atoms, 196 k-points, 7 steps) and 66 s (24 atoms, 96 k-points, 5 steps) on 16 vCPUs (AMD EPYC).", "PBE single point with band energies (6 atoms, 1,024 k-points, bands at 96 k-points, spin-polarised): 15 s on 4 vCPUs (AMD EPYC).", "Together these used 85 vCPU-minutes."]}}